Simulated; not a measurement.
{"material": "amorphous Ge₃₅As₁₇Te₄₈", "nominal_atomic_percent": {"As": 17.0, "Ge": 35.0, "Te": 48.0}, "how_its_cells_were_made": "A learned potential (a NEP) cooled 6 melts of about 100 atoms (starting temperature 1200 K) at 0.7 K/ps, under 0.3 GPa, and another, PET-MAD, annealed them. VASP, in r²SCAN+rVV10 without spin, then relaxed each glass's atoms and volume at 0 K. The melts were cooled under a load, which was chosen to bring six trial glasses near their measured densities. So fast a quench leaves more disorder than a real glass has, and the composition may really crystallise or unmix.", "cell": "Number 4 of 6. One cell's values scatter about the glass's.", "atoms_in_the_cell": {"As": 18, "Ge": 36, "Te": 49}, "structure": {"method": "A learned potential's quench, last relaxed in r²SCAN+rVV10 by our DFT code.", "cubic_cell_side_angstrom": 14.584, "positions_angstrom": {"As": [[0.42, 8.5, 7.01], [1.72, 0.64, 7.96], [4.09, 6.68, 12.0], [3.65, 2.17, 7.83], [2.38, 3.28, 13.94], [4.01, 1.54, 5.47], [13.74, 2.08, 7.34], [13.44, 6.73, 7.84], [0.56, 2.95, 5.44], [0.13, 2.35, 13.48], [8.46, 4.18, 11.2], [12.2, 2.92, 10.49], [11.75, 14.15, 9.62], [1.66, 0.73, 5.47], [4.89, 13.89, 6.02], [13.37, 4.21, 12.37], [10.86, 11.95, 8.88], [6.85, 7.16, 2.77]], "Ge": [[12.73, 7.44, 0.51], [1.77, 5.36, 0.54], [3.62, 0.47, 12.25], [12.64, 0.41, 0.25], [10.12, 0.69, 8.1], [9.15, 8.82, 1.4], [0.89, 13.59, 2.35], [12.37, 11.26, 2.05], [6.62, 3.39, 12.69], [2.94, 4.51, 11.9], [9.87, 8.9, 11.71], [8.05, 1.47, 5.48], [11.69, 8.11, 4.13], [7.84, 10.24, 5.82], [1.94, 10.94, 11.67], [5.1, 4.37, 5.35], [7.11, 13.52, 8.37], [7.11, 10.0, 9.76], [11.66, 14.46, 4.27], [0.31, 7.58, 10.43], [3.26, 13.36, 7.83], [2.6, 7.39, 13.88], [5.79, 12.38, 12.69], [10.24, 2.58, 11.92], [8.61, 1.76, 1.37], [5.1, 3.4, 1.68], [4.38, 7.57, 2.87], [9.51, 8.73, 7.33], [9.48, 12.33, 13.85], [9.7, 5.57, 12.84], [11.35, 2.61, 7.06], [7.31, 7.84, 5.09], [3.58, 10.32, 9.73], [11.9, 8.7, 8.0], [3.87, 12.77, 4.03], [7.92, 12.53, 2.82]], "Te": [[8.65, 12.07, 10.41], [10.22, 14.01, 1.32], [12.94, 5.83, 5.37], [6.71, 4.32, 7.51], [1.52, 11.56, 3.93], [6.83, 0.73, 3.15], [13.87, 9.02, 2.45], [9.5, 6.58, 5.78], [6.85, 1.13, 13.95], [9.17, 13.61, 6.25], [5.61, 5.22, 14.3], [11.65, 6.87, 11.64], [4.79, 2.98, 10.8], [10.55, 2.45, 4.55], [13.02, 10.07, 6.07], [7.2, 11.43, 0.41], [7.86, 1.41, 9.21], [8.35, 7.73, 9.54], [3.72, 9.12, 0.87], [7.1, 4.53, 3.22], [8.16, 7.53, 13.49], [1.94, 11.16, 7.67], [10.61, 6.56, 2.0], [1.02, 0.95, 11.36], [10.87, 3.63, 14.28], [1.16, 7.02, 5.03], [11.14, 10.21, 14.43], [12.44, 10.22, 10.15], [13.95, 5.09, 1.32], [3.45, 8.85, 4.99], [2.91, 7.65, 9.67], [13.26, 14.23, 6.54], [13.78, 1.03, 2.74], [3.16, 12.32, 13.58], [3.18, 5.19, 2.79], [5.7, 9.79, 11.95], [3.32, 0.01, 2.15], [14.18, 12.63, 0.24], [4.64, 13.58, 10.1], [5.59, 10.53, 7.75], [0.13, 12.65, 10.96], [2.28, 4.26, 7.0], [5.46, 6.71, 6.73], [10.43, 14.54, 11.94], [9.8, 10.58, 3.8], [0.69, 4.82, 10.5], [10.97, 4.6, 8.79], [0.55, 8.73, 12.97], [5.74, 10.94, 3.63]]}}, "density": {"method": "The volume that VASP's r²SCAN+rVV10 gave after the learned potential's quench.", "known_error": "It was about 4% under the measured density in 32 chalcogenide glasses and films.", "g_per_cm3": 5.47}, "thermal_conductivity": {"method": "Calculated by the harmonic theory of Allen and Feldman, in r²SCAN+rVV10 without spin, by our plane-wave PAW DFT code. That relaxed the cell's atoms again at its volume, to 0.003 eV/Å, and found its force constants by perturbation theory, at 300 eV and Γ. They were interpolated to 4×4×4 wavevectors. The long-ranged forces of the Born charges are left out in this cell, where the filled and empty levels at that k-point, which may be a defect's, lie within 0.5 eV, and the levels there are smeared by 0.05 eV. A mode's diffusivity sums its couplings to the others by the heat flux, and we gave that sum's delta function a Gaussian's standard deviation of 0.32 meV, which is four spacings of the lower half of the modes. The modes have Bose–Einstein statistics, and the structure is frozen at every temperature. Anharmonicity, the long free paths of sound waves, any electrons' heat and a film's interfaces are left out.", "known_error": "It usually reads low, and it failed its check on changes. For about 35 chalcogenide glasses and films at room temperature, it gave a median of about 0.75 of the measured value, and 0.6 to 1.15 for eight in ten. Most bulk selenides read about 0.7, as did Ge₂Sb₂Te₅, the best-measured film, while one laboratory's films and two Te-rich glasses mostly read high. It followed the changes among bulk Ge–Ga–Se glasses, but among like tellurides it did worse than assuming none. Other temperatures are unchecked, and many such glasses soften or crystallise below 600 K.", "at_300_k_w_per_m_k": 0.156, "along_x_y_and_z_at_300_k_w_per_m_k": [0.17, 0.145, 0.154], "by_temperature_w_per_m_k": {"100 K": 0.145, "150 K": 0.152, "200 K": 0.154, "250 K": 0.156, "300 K": 0.156, "400 K": 0.157, "500 K": 0.158, "600 K": 0.158}}, "run_times": ["r²SCAN+rVV10 relaxation, perturbation theory and Allen–Feldman sums in our DFT code (103 atoms): 1,181 s on 16 vCPUs (AMD EPYC)."]}